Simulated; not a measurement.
{"formula": "YZrSbO6", "space_group": "P-31c", "property": "elastic stiffness", "method": {"name": "r²SCAN, from the stresses under strains of about 1% with the atoms relaxed, at 0 K", "program": "dft", "known_error": "In our tests of r²SCAN on semiconductors and insulators without moments, the bulk modulus was typically 6% from the measured one (167 crystals), and the shear modulus 4%, mostly too high (57)."}, "notes": ["The constants are the independent ones, in Voigt's notation, with x along a and y in the plane of a and b.", "The first three moduli are a polycrystal's, as Hill's means of Reuss's and Voigt's bounds, and they give the sound speeds and the Debye temperature. The hydrostatic bulk modulus is a single crystal's, in the limit of zero pressure. The minimum conductivity is Cahill's estimate of what vibrations alone would carry in the same solid fully disordered, at high temperature, and isn't the crystal's.", "An elastically stable crystal can still have unstable vibrations.", "The values leave out spin–orbit coupling.", "The remaining notes are on the crystal's structure and ground state.", "The gap in r²SCAN is typically 20 to 30% too narrow, by our tests."], "values": {"bulk_modulus_GPa": 153, "shear_modulus_GPa": 73.0, "young_modulus_GPa": 189, "poisson_ratio": 0.29, "elastically_stable": true, "elastic_constants_GPa": {"C11": 295, "C12": 139, "C13": 105, "C33": 167, "C44": 81.9, "C15": 15.5}, "density_g_per_cm3": 5.52, "hydrostatic_bulk_modulus_GPa": 145, "bulk_modulus_bounds_GPa": [145, 162], "shear_modulus_bounds_GPa": [70.3, 75.7], "universal_anisotropy_index": 0.5, "bulk_over_shear_modulus": 2.1, "young_moduli_along_x_y_z_GPa": [201, 201, 117], "linear_compressibilities_along_x_y_z_per_TPa": [1.23, 1.23, 4.44], "longitudinal_sound_speed_km_per_s": 6.74, "transverse_sound_speed_km_per_s": 3.64, "mean_sound_speed_km_per_s": 4.06, "debye_temperature_K": 510, "minimum_lattice_thermal_conductivity_W_per_m_K": 1.4}, "structure": {"cell": {"a": 5.364, "c": 9.611}, "sites": [["Y", "2b", 0, 0, 0], ["Zr", "2c", "1/3", "2/3", 0.25], ["Sb", "2d", "2/3", "1/3", 0.25], ["O", "12i", 0.0163, 0.3629, 0.6367]], "relaxed_in": "r²SCAN", "starting_structure": "a calculated one from the Alexandria database"}, "ground_state": {"method": "r²SCAN", "program": "dft", "energy_above_hull_meV_per_atom": 84, "magnetic_order": "none"}, "run_times": {"this_property": ["r²SCAN relaxation in a fixed cell for the elastic constants, 4 runs (18 atoms, 75 k-points): from 11 s (5 steps) to 26 s (4 steps) on 16 vCPUs (Intel Xeon), summing to 67 s."]}}